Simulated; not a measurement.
{"formula": "DyH3", "space_group": "P-3c1", "property": "band gap", "method": {"name": "HSE06, without phonons or spin–orbit coupling", "program": "our DFT code", "known_error": "In our tests on six semiconductors with 4f electrons in the core, HSE06's gap was narrower than the measured one, mostly an edge of absorption, by 0.35 eV on average and by up to 0.6."}, "notes": ["Real 4f levels can lie within the gap, and absorb light below it.", "The remaining notes are on the crystal's structure and ground state.", "Dy is calculated as trivalent, with its 4f electrons held in the core, so their moment and levels are left out. Its PAW file is pslibrary's, regenerated with an added f projector that was set by agreement with VASP."], "caution": "The crystal's structure or ground state is in some doubt; see the notes after the results.", "structure": {"cell": {"a": 6.312, "c": 6.585}, "sites": [["Dy", "6f", 0.3373, 0, 0.25], ["H", "2a", 0, 0, 0.25], ["H", "4d", "1/3", "2/3", 0.1873], ["H", "12g", 0.0313, 0.3523, 0.9089]], "relaxed_in": "r²SCAN", "starting_structure": "a calculated one from the Materials Project"}, "values": {"band_gap_eV": 0.22, "gap_type": "direct", "valence_top_at": "Γ", "conduction_bottom_at": "Γ", "least_direct_gap_eV": 0.22}, "ground_state": {"method": "r²SCAN", "program": "our DFT code", "energy_above_hull_meV_per_atom": 0, "band_gap_eV": 0.0, "magnetic_order_without_4f_moments": "none"}, "notes_on_the_results": {"notes": ["The remaining notes are on the crystal's structure and ground state.", "The ground state's bands, in r²SCAN, touch or overlap only slightly, and that functional can close a real gap."]}, "run_times": {"this_property": ["Our DFT code, HSE06 single point with band energies, 3 runs (24 atoms, 100 k-points): from 70 s (bands at 1 k-point) to 2.6 min (bands at 4 k-points) on 16 vCPUs (AMD EPYC), summing to 6.2 min."]}}